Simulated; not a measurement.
{"formula": "LaMgPd4Zn2", "space_group": "R-3m", "property": "electric field gradients and quadrupole couplings", "method": {"name": "r²SCAN", "program": "our DFT code", "known_error": "In our tests on 74 crystals, 83 quadrupole couplings of various elements lay typically 10% from the measured ones, and within 25% four times in five, though small ones can be far off."}, "notes": ["The gradients are for atoms at rest. Vzz is the tensor's principal value of largest size. A coupling is the size of eQVzz/h, for the isotope's tabulated quadrupole moment Q (Stone, IAEA, INDC(NDS)-0833, 2021). A site's number counts its element's sites in the structure's order."], "caution": "Some of these results are doubtful; see the notes after them.", "structure": {"cell": {"a": 4.327, "c": 26.119}, "sites": [["La", "3a", 0, 0, 0], ["Mg", "3b", 0, 0, 0.5], ["Pd", "6c", 0, 0, 0.129], ["Pd", "6c", 0, 0, 0.4015], ["Zn", "6c", 0, 0, 0.2357]], "relaxed_in": "r²SCAN", "starting_structure": "a calculated one from the Alexandria database"}, "values": {"sites": {"La": {"Vzz_1e21_V_per_m2": -14.8, "asymmetry": 0.0, "Vzz_axis": "along c (towards a neighbouring Pd)", "isotope": "139La", "quadrupole_coupling_size_MHz": 73.9, "highest_NQR_line_MHz": 15.8}, "Mg": {"Vzz_1e21_V_per_m2": -0.11, "asymmetry": 0.0, "isotope": "25Mg", "quadrupole_coupling_size_MHz": 0.552, "highest_NQR_line_MHz": 0.166}, "Pd1": {"Vzz_1e21_V_per_m2": 0.32, "asymmetry": 0.0, "isotope": "105Pd", "quadrupole_coupling_size_MHz": 5.19, "highest_NQR_line_MHz": 1.56}, "Pd2": {"Vzz_1e21_V_per_m2": 5.62, "asymmetry": 0.0, "isotope": "105Pd", "quadrupole_coupling_size_MHz": 89.6, "highest_NQR_line_MHz": 26.9}, "Zn": {"Vzz_1e21_V_per_m2": 3.77, "asymmetry": 0.0, "isotope": "67Zn", "quadrupole_coupling_size_MHz": 11.1, "highest_NQR_line_MHz": 3.34}}}, "ground_state": {"method": "r²SCAN", "program": "our DFT code", "energy_above_hull_meV_per_atom": 63, "magnetic_order": "none"}, "notes_on_the_results": {"notes": ["The gradient at Pd1 and Pd2 is what is left of large parts that cancel. In our repeats of gradients over 0.3 × 10²¹ V/m² that passed our other checks, our DFT code's and VASP's sizes differed by over a quarter at 3 of 36 sites of Pd and 12 of 55 of Pt.", "At Mg, Pd1, Pd2 and Zn, a coarser mesh of k-points may change the gradient by up to a quarter, or by 0.04 × 10²¹ V/m² where it is small."]}, "run_times": {"this_property": ["Our DFT code, r²SCAN single point with electric field gradients (8 atoms, 3,200 k-points): 31 s on 16 vCPUs (AMD EPYC).", "Our DFT code, r²SCAN single point with electric field gradients (8 atoms, 1,350 k-points): 22 s on 4 vCPUs (AMD EPYC).", "Together these used 9.7 vCPU-minutes."]}}